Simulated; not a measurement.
{"step": "Ni(Me-amd)2* → Ni(CH3NC(CH3)NCH2)(Me-amd)* + H*", "abbreviations": {"Me-amd": "N,N'-dimethylacetamidinate, C4H9N2"}, "face": "NiAl(100)", "about": "Part of a network of reactions for the thermal atomic layer deposition of NiAl on itself. The slab was cut from the crystal at rev-vdW-DF2's lattice (a = 2.881 Å), and is 8.6 Å thick, with its lowest 57% of atoms held and Al outermost. In rev-vdW-DF2 its surface energy is 26% above that of the lowest face that was tried, (110), at chemical potentials midway between those of the film's equilibria with its two neighbouring solids. In rev-vdW-DF2's tests of this slab with Cl, CO and an adatom, a finer k-mesh than the energies' moved an energy of adsorption by up to 0.02 eV (1.4%), a wider cell (where the site was the same) by 0.007 eV (0.4%), and more held layers by 0.03 eV (1.9%), where the percentages are of those energies' mean size.", "method": "Plane-wave PAW DFT in our DFT code. rev-vdW-DF2 made the structures and vibrations, from starts that learned potentials proposed, and r²SCAN+rVV10, optB88-vdW and RPBE are single points on those structures. optB88-vdW is close kin to rev-vdW-DF2, so their agreement shows little, and RPBE has no dispersion, so it binds large fragments too weakly. A star marks what is adsorbed. Each fragment is alone in its cell on a clean face, where a film that grows is crowded and rough. Energies are electronic, with no zero-point energy unless they say so. The slab is Al72Ni54, with its lowest 72 atoms held, in a cell of 1.49 nm² by 27.5 Å, with a dipole correction. Its k-mesh is 2×2 shifted for structures and 3×3 shifted for energies, which are extrapolated from a Gaussian smearing of 0.2 eV. Each energy had a search for lower electronic states. rev-vdW-DF2's also tested for a magnet, and the other methods have spin only where it found one. Wavenumbers are with the slab held still, so by the reduced mass the stretch of a bond to one of its atoms is too low, by up to about half where that atom is much the lighter. Reactants and products are each at their lowest found, and apart, from runs that aren't among those timed here. For a metal complex that any cycle doses, a whole silane, H2, O2, O3 and N2O, that is only among the forms in which it lands from the gas. Free molecules and solids were relaxed in rev-vdW-DF2 too, in cells and meshes of their own, and each method has one cutoff for them and the slab. Atoms count as bonded within 1.22 times the sum of their covalent radii plus 0.1 Å, and hollows of different stacking aren't told apart.", "search": "The learned potential PET-MAD began 18 scans and 40 guesses with the bonds half made, and refined the lowest, which it also tried at 24 other places. Another learned potential climbed from 32 copies of the lowest tops. DFT tried 4 of the lowest paths, and a lower one may exist. Moves between sites and conformers are taken to be faster than the step. One calculator jumped between all these structures, which is the likely cause of any warning on its trajectory's energy.", "known_errors": ["Against 15 barriers of small molecules on Ru, Rh, Ir and NiAl, derived from measurements (three are those of functionals that match molecular beams, one of them RPBE), the mean absolute error was 0.41 eV (46% of the mean size) in rev-vdW-DF2, 0.50 (55%) in r²SCAN+rVV10, 0.35 (39%) in optB88-vdW and 0.16 (18%) in RPBE. On average rev-vdW-DF2 put the 7 from the gas 0.56 eV (77%) too low, the 5 splittings on the surface 0.29 eV (31%) too low and the 3 recombinations 0.28 eV (22%) too high. In rev-vdW-DF2, 29 differences between them of over 0.2 eV (0.87 on average) were 58% off, and 86% had the right sign. So rev-vdW-DF2 missed our pass mark (0.2 eV and 25%, with differences under 50% off and 85% right in sign). RPBE met it. Trends between faces are barely tested. No measured case had a halogen, a precursor or a large ligand, or was on Mo or a silicide.", "In all 26 whole reactions that were checked against tabulated enthalpies (of metal halides, carbonyls and RuO₄), all four methods put the way from the gaseous precursor to the film too far uphill, by a mean 1.6 to 1.9 eV a molecule (47% to 57% of the mean size). Their spread doesn't show this error, and how it's shared among the steps is unknown.", "A random 162 steps were searched again on PET-MAD alone, about three times as hard and from another seed. In rev-vdW-DF2 its top was over 0.1 eV lower (about 14% of a typical barrier) in 24, and that much higher in 11. Only 10 of the lower ones were converged saddles that lead to the products, and those were at most 0.5 eV lower.", "As a test of the program alone, VASP made r²SCAN+rVV10 single points on the same structures for 1099 steps of smaller fragments without spin. Its barriers differed from our DFT code's by a mean 0.004 eV (0.6% of their mean size), and by at most 0.03."], "outcome": "The top is a saddle that was converged on DFT's forces, with a negative curvature along its mode. DFT relaxations from its two sides gave the structures before and after it. Those could stop at 0.05 eV/Å, so either may be a shelf and no true minimum.", "top_above_the_reactants_eV": {"r²SCAN+rVV10": 1.0, "optB88-vdW": 0.92, "RPBE": 1.15}, "top_above_the_free_molecule_eV": {"rev-vdW-DF2": -5.37, "r²SCAN+rVV10": -5.67, "optB88-vdW": -5.53, "RPBE": -2.5, "range": "3.17 eV, 66% of their mean size (0.30 eV without RPBE)", "signs": "agree"}, "reaction_energy_eV": {"r²SCAN+rVV10": -0.57, "optB88-vdW": -0.7, "RPBE": -0.67, "signs": "agree"}, "rates": {"about": "By transition-state theory, at kT/h over the highest in free energy of the top and the two sides, with no tunnelling, diffusion or count of equivalent paths. Where two fragments meet, a constant is per site, and is to be multiplied by both coverages. The adsorbate's atoms vibrate harmonically on a rigid slab, with imaginary modes and those under 50 cm⁻¹ raised to that, which understates the entropy of what is loosely bound.", "°C": [200, 300, 400], "forward": {"rev-vdW-DF2_zero_point_change_to_the_top_eV": -0.2, "rev-vdW-DF2_prefactor_over_the_top_at_300_°C_per_s": "1.6e+12", "log10_rate_constant_per_s": {"rev-vdW-DF2": [4.2, 5.6, 6.7], "r²SCAN+rVV10": [3.6, 5.1, 6.2], "optB88-vdW": [4.5, 5.9, 6.9], "RPBE": [2.1, 3.9, 5.2], "range": [2.4, 2.0, 1.7], "range_without_RPBE": [0.9, 0.8, 0.7]}}, "backward": {"rev-vdW-DF2_zero_point_change_to_the_top_eV": -0.04, "rev-vdW-DF2_prefactor_over_the_top_at_300_°C_per_s": "5.5e+11", "log10_rate_constant_per_s": {"rev-vdW-DF2": [-4.2, -1.4, 0.6], "r²SCAN+rVV10": [-4.5, -1.7, 0.3], "optB88-vdW": [-5.0, -2.1, 0.0], "RPBE": [-7.2, -3.9, -1.5], "range": [3.0, 2.5, 2.1], "range_without_RPBE": [0.8, 0.7, 0.6]}}, "from_the_gas": {"about": "Of an ideal gas that is trapped at every collision, and then either leaves or takes this step, on 15 sites a nm².", "collisions_per_site_and_s_at_10_Pa": [5300.0, 4800.0, 4500.0], "log10_chance_per_collision": {"rev-vdW-DF2": [0.0, 0.0, 0.0], "r²SCAN+rVV10": [0.0, 0.0, 0.0], "optB88-vdW": [0.0, 0.0, 0.0], "RPBE": [0.0, 0.0, 0.0], "range": [0.0, 0.0, 0.0], "range_without_RPBE": [0.0, 0.0, 0.0]}}}, "in_rev-vdW-DF2": {"apart": {"Ni(Me-amd)2*": "Ni to 4 Al and 1 Ni; N to 1 Al (×3); C to 1 Al; N to 2 Al", "Ni(CH3NC(CH3)NCH2)(Me-amd)*": "Ni to 4 Al and 1 Ni; C to 1 Al (×2); N to 1 Al (×2); N to 2 Al", "H*": "H to 1 Al"}, "along_the_path": {"before": {"eV_against_the_top_on_the_structures_mesh": -1.35, "parting_C13–H16_Å": 1.1, "bonded": "Ni to 4 Al; N to 1 Al (×2); C to 1 Al (×2); N to 2 Al (×2)"}, "top": {"eV_against_the_top_on_the_structures_mesh": 0.0, "parting_C13–H16_Å": 1.63, "bonded": "Ni to 4 Al; N to 1 Al (×3); C to 1 Al (×2); H to 1 Al; N to 2 Al"}, "after": {"eV_against_the_top_on_the_structures_mesh": -0.26, "parting_C13–H16_Å": 3.07, "bonded": "Ni to 4 Al; N to 1 Al (×3); C to 1 Al (×2); H to 1 Al; N to 2 Al"}}, "at_the_top": {"bonds_to_the_slab_Å": {"Ni1–Al(s)": [2.46, 2.54, 2.54, 2.54], "N6–Al(s)": [1.97], "C7–Al(s)": [2.11], "N12–Al(s)": [1.93], "H16–Al(s)": [1.76], "N21–Al(s)": [1.98, 2.04], "C22–Al(s)": [2.14], "N27–Al(s)": [1.93]}, "own_bonds_Å": {"Ni1–N6": 1.97, "C2–N6": 1.47, "N6–C7": 1.5, "C7–C8": 1.53, "C7–N12": 1.49, "N12–C13": 1.34, "C17–N21": 1.48, "N21–C22": 1.53, "C22–C23": 1.53, "Ni1–N27": 1.94, "C22–N27": 1.48, "N27–C28": 1.47}, "bader_charge_e": -4.66, "bader_charges_e": {"Ni1": -0.21, "C2": 0.31, "N6": -1.28, "C7": 0.04, "C8": 0.01, "N12": -1.34, "C13": 0.5, "C17": 0.29, "N21": -1.49, "C22": 0.01, "C23": 0.01, "N27": -1.3, "C28": 0.3}, "work_function_eV": {"clean": 4.24, "with_it": 3.45}, "largest_move_of_a_slab_atom_Å": 0.24, "wavenumbers_cm-1": "676i 101 115 117 127 134 144 159 162 175 176 200 215 223 246 252 257 279 287 294 311 323 329 332 339 361 396 431 436 515 531 562 568 580 662 679 708 717 785 800 889 988 994 1002 1023 1029 1040 1052 1054 1069 1074 1092 1093 1102 1126 1143 1160 1197 1246 1338 1341 1380 1384 1386 1390 1412 1416 1420 1425 1431 1435 1441 1444 1448 1452 1476 2884 2889 2889 2901 2908 2943 2947 2958 2959 2965 2974 2977 2979 2984 2987 2990 3077", "structure_Å": "Ni1 0.00 0.00 1.48; C2 -0.70 2.47 3.03; H3 -0.58 1.86 3.94; H4 -1.51 3.21 3.21; H5 0.23 3.02 2.86; N6 -1.01 1.66 1.84; C7 -2.28 0.87 1.90; C8 -2.35 0.00 3.16; H9 -2.58 0.58 4.07; H10 -1.39 -0.50 3.33; H11 -3.12 -0.79 3.06; N12 -3.51 1.70 1.76; C13 -4.62 1.44 2.47; H14 -5.43 2.17 2.36; H15 -4.57 0.91 3.42; H16 -5.53 0.32 1.73; C17 3.62 -3.42 2.62; H18 4.35 -2.78 3.14; H19 4.15 -4.32 2.28; H20 2.85 -3.73 3.35; N21 3.01 -2.74 1.45; C22 2.21 -1.48 1.74; C23 2.71 -0.77 2.99; H24 2.62 -1.36 3.92; H25 2.15 0.17 3.14; H26 3.78 -0.49 2.87; N27 0.75 -1.77 1.77; C28 0.26 -2.60 2.88; H29 0.49 -2.16 3.86; H30 -0.83 -2.71 2.79; H31 0.69 -3.62 2.83; Al(s) 0.08 -2.05 -0.02; Al(s) -0.15 2.03 0.11; Al(s) 2.13 -0.10 0.10; Al(s) -2.08 -0.08 0.02; Al(s) -3.92 2.09 -0.08; Al(s) -6.03 -0.02 0.08; Al(s) 4.12 -2.09 -0.05; Al(s) 2.20 -3.93 0.00"}}, "notes": ["Whatever has over nine atoms other than H is in a wider cell than the rest. Each energy is taken against its own cell's clean slab."], "run_times": ["a search for a fragment's poses with the learned potential PET-MAD (157 atoms): 3,890 s on 16 vCPUs (Intel Xeon).", "a search for a step's saddles with the learned potential PET-MAD (157 atoms): 1,914 s on 16 vCPUs (AMD EPYC).", "rev-vdW-DF2 search for a saddle and its ends in our DFT code, with the learned potential PET-MAD choosing the steps, 2 runs (157 atoms): 4,219 to 4,922 s each on 16 vCPUs (Intel Xeon).", "rev-vdW-DF2 relaxation of a slab in our DFT code (126 atoms): 69 s on 16 vCPUs (Intel Xeon).", "rev-vdW-DF2 single point on a slab in our DFT code, with a search for lower electronic states, 3 runs (126 to 157 atoms): 41 to 721 s each on 16 vCPUs (AMD EPYC).", "r²SCAN+rVV10 single point on a slab in our DFT code, with a search for lower electronic states, 2 runs (126 to 157 atoms): 311 to 872 s each on 16 vCPUs (Intel Xeon).", "optB88-vdW single point on a slab in our DFT code, with a search for lower electronic states, 2 runs (126 to 157 atoms): 116 to 259 s each on 16 vCPUs (Intel Xeon).", "RPBE single point on a slab in our DFT code, with a search for lower electronic states, 2 runs (126 to 157 atoms): 196 to 223 s each on 16 vCPUs (Intel Xeon).", "searches for saddles and their ends with a learned potential, and not DFT (157 atoms): 19 s on one shared H100.", "rev-vdW-DF2 force constants of an adsorbate by finite differences in our DFT code, 6 runs (157 atoms): 722 to 1,952 s each on 16 vCPUs (AMD EPYC, Intel Xeon)."]}